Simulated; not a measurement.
{"material": "amorphous Sm₀.₉Ti₀.₁O₁.₃₃N₀.₁₅ on 4H-SiC", "family": "amorphous insulators on GaN and silicon carbide", "design": {"channel": "4H-SiC", "host": "Sm", "guest": "Ti", "share": 0.1, "nitrogen": 0.1}, "what": "one periodic stack of amorphous Sm₀.₉Ti₀.₁O₁.₃₃N₀.₁₅ and 4H-SiC(0001), with two interfaces", "formula": "Sm33Ti4C120H24N7O59Si120", "method": "Quenched from the melt with the learned potential PET-MAD, and partly relaxed in r²SCAN (our DFT code) with the channel's inner planes held. The barriers use this stack's line-up, HSE06 edges for the channel, and dielectric-dependent PBE0 edges for the vibrating glass. The channel is two mirrored halves, whose backs are capped with hydrogen and face each other across a gap.", "check_against_measurements": {"summary": "Barriers for holes were compared with 18 photoemission values from three groups, mostly of simple oxides on GaN. A change of insulator within one group's values was 0.63 eV off, against 1.03 eV for predicting no change, but among the metal oxides alone it was hardly better than predicting no change. Barriers for electrons failed the same check (1.6 eV off, no better than no change), and oxynitrides, the interface's own dipole and the other properties are unchecked.", "properties": {"barrier for holes": {"bar": "missed, with an error in a change of 0.63 eV, where 0.5 was allowed and predicting no change gives 1.03", "least_change_taken_as_resolved": "0.65 eV"}}, "failed": {"barrier for electrons": "an error in a change of 1.63 eV, against a bar of 0.50 and 1.60 for predicting no change"}}, "known_limit": "Against 12 measured cases on GaN and SiC, ten of this method's conduction edges were within about 0.8 eV, as often high as low. MgO's was about 3 eV too low, and that of an oxide of Al and Ti 1.5 eV too high. So a change in the barrier for electrons between insulators was no better than predicting none. Where our DFT code holds a lanthanide's 4f shell in the core, it uses pslibrary's PAW files with an added f projector. That projector was set by agreement with VASP, so a repeat in VASP isn't wholly independent.", "caveats": ["The learned potential treated Sm as Y. DFT has Sm with its 4f shell in the core, so the edges leave out any 4f levels.", "By our own rule, a cell is partly crystallised if its cations' strongest Bragg peak is over half a perfect crystal's. Glassy ones have 0.15 to 0.4 of it, and some lie between.", "The hybrid's gaps of these glasses can miss those of real films by about 2 eV either way. Silica's is 9.9 eV against a measured 8.9 (Afanas'ev and Stesmans, 2000), and MgO's barriers on GaN are 2.3 eV for holes and 0.1 for electrons, against a measured 1.2 and 2.8 (Supardan and colleagues, 2019)."], "caution": "Some of these results are doubtful; see the notes after them.", "quench_ps": 13.8, "partly_crystallised": false, "strongest_bragg_peak_of_the_cations": 0.401, "barriers_ev": {"electrons": -0.55, "holes": 1.401}, "r2scan_gap_at_one_k_point_ev": 2.145, "largest_force_left_ev_angstrom": 0.233, "structure_from_learned_potential": {"lattice_angstrom": [[9.228, 5.328, 0.0], [-9.228, 5.328, 0.0], [0.0, 0.0, 44.675]], "sites_fractional": [["Si", 0.9966, 0.5019, 0.6137], ["Si", 0.1674, 0.8342, 0.6142], ["Si", 0.0031, 0.9958, 0.6137], ["Si", 0.1678, 0.3368, 0.6115], ["Si", 0.3304, 0.6658, 0.6154], ["Si", 0.3345, 0.1725, 0.617], ["Si", 0.498, 0.5033, 0.6131], ["Si", 0.6723, 0.8398, 0.6178], ["Si", 0.5014, 0.0025, 0.6136], ["Si", 0.6677, 0.3353, 0.6118], ["Si", 0.8285, 0.6633, 0.6133], ["Si", 0.8408, 0.1712, 0.6125], ["C", 0.1667, 0.6677, 0.6003], ["C", 0.3337, 0.0041, 0.6008], ["C", 0.1678, 0.1673, 0.6002], ["C", 0.3334, 0.5037, 0.5988], ["C", 0.5002, 0.8334, 0.6016], ["C", 0.499, 0.335, 0.5999], ["C", 0.6656, 0.6706, 0.6003], ["C", 0.8372, 0.0016, 0.6002], ["C", 0.6695, 0.1674, 0.5993], ["C", 0.8326, 0.5007, 0.5984], ["C", 0.9994, 0.8295, 0.5994], ["C", 0.0021, 0.3383, 0.5986], ["Si", 0.1669, 0.667, 0.5576], ["Si", 0.3332, 0.0011, 0.5578], ["Si", 0.1671, 0.1664, 0.5575], ["Si", 0.3336, 0.5013, 0.5568], ["Si", 0.5, 0.8328, 0.5582], ["Si", 0.4991, 0.3332, 0.5574], ["Si", 0.6663, 0.6679, 0.5577], ["Si", 0.8336, 0.9996, 0.5576], ["Si", 0.667, 0.1664, 0.557], ["Si", 0.8333, 0.5004, 0.5567], ["Si", 0.9998, 0.8324, 0.5572], ["Si", 0.0002, 0.3343, 0.5567], ["C", 0.1667, 0.5, 0.5431], ["C", 0.3333, 0.8333, 0.5431], ["C", 0.1667, 1.0, 0.5431], ["C", 0.3333, 0.3333, 0.5431], ["C", 0.5, 0.6667, 0.5431], ["C", 0.5, 0.1667, 0.5431], ["C", 0.6667, 0.5, 0.5431], ["C", 0.8333, 0.8333, 0.5431], ["C", 0.6667, 1.0, 0.5431], ["C", 0.8333, 0.3333, 0.5431], ["C", 0.0, 0.6667, 0.5431], ["C", 0.0, 0.1667, 0.5431], ["Si", 0.1667, 0.5, 0.5007], ["Si", 0.3333, 0.8333, 0.5007], ["Si", 0.1667, 1.0, 0.5007], ["Si", 0.3333, 0.3333, 0.5007], ["Si", 0.5, 0.6667, 0.5007], ["Si", 0.5, 0.1667, 0.5007], ["Si", 0.6667, 0.5, 0.5007], ["Si", 0.8333, 0.8333, 0.5007], ["Si", 0.6667, 1.0, 0.5007], ["Si", 0.8333, 0.3333, 0.5007], ["Si", 0.0, 0.6667, 0.5007], ["Si", 0.0, 0.1667, 0.5007], ["C", 0.1667, 0.6667, 0.4866], ["C", 0.3333, 0.0, 0.4866], ["C", 0.1667, 0.1667, 0.4866], ["C", 0.3333, 0.5, 0.4866], ["C", 0.5, 0.8333, 0.4866], ["C", 0.5, 0.3333, 0.4866], ["C", 0.6667, 0.6667, 0.4866], ["C", 0.8333, 0.0, 0.4866], ["C", 0.6667, 0.1667, 0.4866], ["C", 0.8333, 0.5, 0.4866], ["C", 0.0, 0.8333, 0.4866], ["C", 0.0, 0.3333, 0.4866], ["Si", 0.1667, 0.6667, 0.4443], ["Si", 0.3333, 0.0, 0.4443], ["Si", 0.1667, 0.1667, 0.4443], ["Si", 0.3333, 0.5, 0.4443], ["Si", 0.5, 0.8333, 0.4443], ["Si", 0.5, 0.3333, 0.4443], ["Si", 0.6667, 0.6667, 0.4443], ["Si", 0.8333, 0.0, 0.4443], ["Si", 0.6667, 0.1667, 0.4443], ["Si", 0.8333, 0.5, 0.4443], ["Si", 0.0, 0.8333, 0.4443], ["Si", 0.0, 0.3333, 0.4443], ["C", 1.0, 0.5, 0.4304], ["C", 0.1667, 0.8333, 0.4304], ["C", 0.0, 0.0, 0.4304], ["C", 0.1667, 0.3333, 0.4304], ["C", 0.3333, 0.6667, 0.4304], ["C", 0.3333, 0.1667, 0.4304], ["C", 0.5, 0.5, 0.4304], ["C", 0.6667, 0.8333, 0.4304], ["C", 0.5, 1.0, 0.4304], ["C", 0.6667, 0.3333, 0.4304], ["C", 0.8333, 0.6667, 0.4304], ["C", 0.8333, 0.1667, 0.4304], ["Si", 1.0, 0.5, 0.388], ["Si", 0.1667, 0.8333, 0.388], ["Si", 0.0, 0.0, 0.388], ["Si", 0.1667, 0.3333, 0.388], ["Si", 0.3333, 0.6667, 0.388], ["Si", 0.3333, 0.1667, 0.388], ["Si", 0.5, 0.5, 0.388], ["Si", 0.6667, 0.8333, 0.388], ["Si", 0.5, 1.0, 0.388], ["Si", 0.6667, 0.3333, 0.388], ["Si", 0.8333, 0.6667, 0.388], ["Si", 0.8333, 0.1667, 0.388], ["C", 0.1667, 0.6667, 0.3739], ["C", 0.3333, 0.0, 0.3739], ["C", 0.1667, 0.1667, 0.3739], ["C", 0.3333, 0.5, 0.3739], ["C", 0.5, 0.8333, 0.3739], ["C", 0.5, 0.3333, 0.3739], ["C", 0.6667, 0.6667, 0.3739], ["C", 0.8333, 0.0, 0.3739], ["C", 0.6667, 0.1667, 0.3739], ["C", 0.8333, 0.5, 0.3739], ["C", 0.0, 0.8333, 0.3739], ["C", 0.0, 0.3333, 0.3739], ["H", 0.1667, 0.6667, 0.3499], ["H", 0.3333, 0.0, 0.3499], ["H", 0.1667, 0.1667, 0.3499], ["H", 0.3333, 0.5, 0.3499], ["H", 0.5, 0.8333, 0.3499], ["H", 0.5, 0.3333, 0.3499], ["H", 0.6667, 0.6667, 0.3499], ["H", 0.8333, 0.0, 0.3499], ["H", 0.6667, 0.1667, 0.3499], ["H", 0.8333, 0.5, 0.3499], ["H", 0.0, 0.8333, 0.3499], ["H", 0.0, 0.3333, 0.3499], ["Si", 0.003, 0.5061, 0.0004], ["Si", 0.1697, 0.84, 0.0008], ["Si", 0.004, 0.0103, 0.999], ["Si", 0.1687, 0.3412, 0.9995], ["Si", 0.331, 0.6715, 0.9995], ["Si", 0.3323, 0.1741, 0.9996], ["Si", 0.5019, 0.5012, 0.9996], ["Si", 0.6645, 0.8345, 0.999], ["Si", 0.4995, 0.0044, 0.0009], ["Si", 0.6712, 0.3369, 0.9997], ["Si", 0.8351, 0.6695, 0.999], ["Si", 0.8286, 0.1638, 0.0003], ["C", 0.1672, 0.6715, 0.0146], ["C", 0.3341, 0.007, 0.0143], ["C", 0.1676, 0.1737, 0.0142], ["C", 0.3363, 0.5058, 0.0135], ["C", 0.4999, 0.8363, 0.0137], ["C", 0.5025, 0.3361, 0.0135], ["C", 0.6678, 0.6693, 0.0131], ["C", 0.8323, 0.9997, 0.0135], ["C", 0.6667, 0.1694, 0.0146], ["C", 0.8355, 0.5045, 0.014], ["C", 0.0004, 0.8387, 0.0129], ["C", 0.9979, 0.3347, 0.0132], ["Si", 0.1668, 0.6674, 0.0566], ["Si", 0.3335, 0.0014, 0.0565], ["Si", 0.1668, 0.1678, 0.0563], ["Si", 0.334, 0.501, 0.056], ["Si", 0.5001, 0.8335, 0.0562], ["Si", 0.5003, 0.3336, 0.0561], ["Si", 0.6668, 0.6672, 0.0559], ["Si", 0.8331, 0.9996, 0.0561], ["Si", 0.6667, 0.1673, 0.0566], ["Si", 0.8337, 0.5009, 0.0563], ["Si", 0.9998, 0.8342, 0.0559], ["Si", 0.9995, 0.3333, 0.056], ["C", 0.1667, 0.5, 0.0703], ["C", 0.3333, 0.8333, 0.0703], ["C", 0.1667, 1.0, 0.0703], ["C", 0.3333, 0.3333, 0.0703], ["C", 0.5, 0.6667, 0.0703], ["C", 0.5, 0.1667, 0.0703], ["C", 0.6667, 0.5, 0.0703], ["C", 0.8333, 0.8333, 0.0703], ["C", 0.6667, 1.0, 0.0703], ["C", 0.8333, 0.3333, 0.0703], ["C", 0.0, 0.6667, 0.0703], ["C", 0.0, 0.1667, 0.0703], ["Si", 0.1667, 0.5, 0.1127], ["Si", 0.3333, 0.8333, 0.1127], ["Si", 0.1667, 1.0, 0.1127], ["Si", 0.3333, 0.3333, 0.1127], ["Si", 0.5, 0.6667, 0.1127], ["Si", 0.5, 0.1667, 0.1127], ["Si", 0.6667, 0.5, 0.1127], ["Si", 0.8333, 0.8333, 0.1127], ["Si", 0.6667, 1.0, 0.1127], ["Si", 0.8333, 0.3333, 0.1127], ["Si", 0.0, 0.6667, 0.1127], ["Si", 0.0, 0.1667, 0.1127], ["C", 0.1667, 0.6667, 0.1268], ["C", 0.3333, 0.0, 0.1268], ["C", 0.1667, 0.1667, 0.1268], ["C", 0.3333, 0.5, 0.1268], ["C", 0.5, 0.8333, 0.1268], ["C", 0.5, 0.3333, 0.1268], ["C", 0.6667, 0.6667, 0.1268], ["C", 0.8333, 0.0, 0.1268], ["C", 0.6667, 0.1667, 0.1268], ["C", 0.8333, 0.5, 0.1268], ["C", 0.0, 0.8333, 0.1268], ["C", 0.0, 0.3333, 0.1268], ["Si", 0.1667, 0.6667, 0.1691], ["Si", 0.3333, 0.0, 0.1691], ["Si", 0.1667, 0.1667, 0.1691], ["Si", 0.3333, 0.5, 0.1691], ["Si", 0.5, 0.8333, 0.1691], ["Si", 0.5, 0.3333, 0.1691], ["Si", 0.6667, 0.6667, 0.1691], ["Si", 0.8333, 0.0, 0.1691], ["Si", 0.6667, 0.1667, 0.1691], ["Si", 0.8333, 0.5, 0.1691], ["Si", 0.0, 0.8333, 0.1691], ["Si", 0.0, 0.3333, 0.1691], ["C", 1.0, 0.5, 0.183], ["C", 0.1667, 0.8333, 0.183], ["C", 0.0, 0.0, 0.183], ["C", 0.1667, 0.3333, 0.183], ["C", 0.3333, 0.6667, 0.183], ["C", 0.3333, 0.1667, 0.183], ["C", 0.5, 0.5, 0.183], ["C", 0.6667, 0.8333, 0.183], ["C", 0.5, 1.0, 0.183], ["C", 0.6667, 0.3333, 0.183], ["C", 0.8333, 0.6667, 0.183], ["C", 0.8333, 0.1667, 0.183], ["Si", 1.0, 0.5, 0.2254], ["Si", 0.1667, 0.8333, 0.2254], ["Si", 0.0, 0.0, 0.2254], ["Si", 0.1667, 0.3333, 0.2254], ["Si", 0.3333, 0.6667, 0.2254], ["Si", 0.3333, 0.1667, 0.2254], ["Si", 0.5, 0.5, 0.2254], ["Si", 0.6667, 0.8333, 0.2254], ["Si", 0.5, 1.0, 0.2254], ["Si", 0.6667, 0.3333, 0.2254], ["Si", 0.8333, 0.6667, 0.2254], ["Si", 0.8333, 0.1667, 0.2254], ["C", 0.1667, 0.6667, 0.2396], ["C", 0.3333, 0.0, 0.2396], ["C", 0.1667, 0.1667, 0.2396], ["C", 0.3333, 0.5, 0.2396], ["C", 0.5, 0.8333, 0.2396], ["C", 0.5, 0.3333, 0.2396], ["C", 0.6667, 0.6667, 0.2396], ["C", 0.8333, 0.0, 0.2396], ["C", 0.6667, 0.1667, 0.2396], ["C", 0.8333, 0.5, 0.2396], ["C", 0.0, 0.8333, 0.2396], ["C", 0.0, 0.3333, 0.2396], ["H", 0.1667, 0.6667, 0.2635], ["H", 0.3333, 0.0, 0.2635], ["H", 0.1667, 0.1667, 0.2635], ["H", 0.3333, 0.5, 0.2635], ["H", 0.5, 0.8333, 0.2635], ["H", 0.5, 0.3333, 0.2635], ["H", 0.6667, 0.6667, 0.2635], ["H", 0.8333, 0.0, 0.2635], ["H", 0.6667, 0.1667, 0.2635], ["H", 0.8333, 0.5, 0.2635], ["H", 0.0, 0.8333, 0.2635], ["H", 0.0, 0.3333, 0.2635], ["O", 0.9001, 0.7517, 0.8489], ["Sm", 0.336, 0.9933, 0.6814], ["N", 0.3094, 0.791, 0.7894], ["N", 0.1429, 0.7065, 0.8618], ["N", 0.6854, 0.855, 0.6562], ["O", 0.3261, 0.1474, 0.8949], ["Sm", 0.6882, 0.1815, 0.6765], ["Sm", 0.995, 0.2117, 0.7496], ["N", 0.3366, 0.1877, 0.6568], ["O", 0.075, 0.8733, 0.9121], ["O", 0.8155, 0.6464, 0.6497], ["O", 0.4541, 0.2505, 0.8197], ["N", 0.6248, 0.2827, 0.7147], ["O", 0.6579, 0.8316, 0.9613], ["O", 0.0867, 0.5445, 0.7262], ["Ti", 0.325, 0.5052, 0.8615], ["O", 0.7991, 0.1212, 0.7138], ["Sm", 0.8813, 0.3303, 0.9343], ["O", 0.4123, 0.4645, 0.8313], ["Sm", 0.6412, 0.4717, 0.6809], ["O", 0.5102, 0.4986, 0.9624], ["Sm", 0.3912, 0.0349, 0.8013], ["O", 0.7816, 0.9532, 0.899], ["O", 0.0107, 0.9774, 0.65], ["O", 0.6269, 0.083, 0.7959], ["O", 0.6855, 0.7197, 0.8038], ["Ti", 0.8158, 0.2649, 0.8052], ["Sm", 0.1139, 0.4683, 0.6814], ["N", 0.4484, 0.7146, 0.8589], ["O", 0.8335, 0.6676, 0.9617], ["O", 0.8076, 0.1454, 0.9636], ["Sm", 0.8905, 0.5273, 0.8615], ["Sm", 0.2773, 0.7577, 0.74], ["O", 0.3239, 0.181, 0.9627], ["O", 0.7547, 0.9551, 0.8371], ["Sm", 0.6172, 0.0778, 0.7436], ["O", 0.9205, 0.9891, 0.7685], ["Sm", 0.9063, 0.0507, 0.6807], ["O", 0.4979, 0.008, 0.9644], ["O", 0.6413, 0.4842, 0.7663], ["O", 0.1465, 0.3814, 0.8491], ["Sm", 0.916, 0.1618, 0.863], ["Sm", 0.8722, 0.8557, 0.9326], ["O", 0.4558, 0.8979, 0.708], ["Sm", 0.4535, 0.3134, 0.7434], ["Sm", 0.8436, 0.4912, 0.7465], ["O", 0.6354, 0.1823, 0.9097], ["Sm", 0.1461, 0.9435, 0.8665], ["O", 0.7853, 0.2723, 0.8488], ["O", 0.8693, 0.4779, 0.8077], ["O", 0.1105, 0.2623, 0.7022], ["O", 0.3785, 0.0741, 0.7533], ["Sm", 0.64, 0.9972, 0.9303], ["O", 0.8034, 0.622, 0.7131], ["O", 0.335, 0.4513, 0.9013], ["Sm", 0.1159, 0.9718, 0.7519], ["O", 0.8325, 0.2862, 0.7624], ["Ti", 0.3033, 0.3268, 0.6759], ["O", 0.9898, 0.5013, 0.6502], ["O", 0.1759, 0.3557, 0.9632], ["Sm", 0.4528, 0.6248, 0.9343], ["Ti", 0.3407, 0.8059, 0.8686], ["O", 0.1526, 0.9556, 0.8076], ["O", 0.5055, 0.0143, 0.6504], ["O", 0.3639, 0.8399, 0.9106], ["O", 0.3232, 0.6744, 0.9629], ["O", 0.5919, 0.8313, 0.7543], ["O", 0.1707, 0.8362, 0.6513], ["Sm", 0.087, 0.7141, 0.8069], ["O", 0.6731, 0.3369, 0.6483], ["O", 0.0123, 0.5151, 0.9637], ["O", 0.2113, 0.2265, 0.7669], ["O", 0.0106, 0.0288, 0.9623], ["O", 0.6587, 0.4578, 0.866], ["Sm", 0.2225, 0.2544, 0.8163], ["O", 0.8602, 0.1874, 0.6492], ["Sm", 0.3464, 0.0325, 0.9343], ["Sm", 0.1847, 0.2405, 0.9266], ["O", 0.0669, 0.0847, 0.8485], ["O", 0.1764, 0.3505, 0.6482], ["O", 0.3183, 0.6536, 0.6532], ["O", 0.483, 0.4997, 0.65], ["O", 0.1689, 0.861, 0.7152], ["Sm", 0.5047, 0.732, 0.683], ["O", 0.96, 0.7381, 0.769], ["O", 0.94, 0.9196, 0.7145], ["O", 0.6629, 0.6682, 0.9117], ["N", 0.4315, 0.4463, 0.7057], ["Sm", 0.6779, 0.4857, 0.9294], ["O", 0.9609, 0.2272, 0.8057], ["O", 0.9988, 0.2526, 0.9076], ["O", 0.1816, 0.8496, 0.9643], ["Sm", 0.7577, 0.7575, 0.75], ["Sm", 0.9125, 0.9136, 0.8137], ["Sm", 0.9775, 0.7839, 0.6824], ["O", 0.6888, 0.3452, 0.9633], ["Sm", 0.5536, 0.8332, 0.8027], ["O", 0.893, 0.5206, 0.9103], ["Sm", 0.5398, 0.2174, 0.868], ["Sm", 0.1137, 0.692, 0.9291], ["O", 0.3899, 0.987, 0.8522], ["Sm", 0.6241, 0.4908, 0.8148], ["Sm", 0.688, 0.7659, 0.8668]]}, "structure_after_r2scan": {"lattice_angstrom": [[9.228, 5.328, 0.0], [-9.228, 5.328, 0.0], [0.0, 0.0, 44.675]], "sites_fractional": [["Si", 0.9986, 0.5078, 0.6129], ["Si", 0.1693, 0.8345, 0.6127], ["Si", 0.0062, 0.9944, 0.6127], ["Si", 0.17, 0.3361, 0.6107], ["Si", 0.3284, 0.6638, 0.6136], ["Si", 0.3371, 0.1716, 0.6163], ["Si", 0.4983, 0.504, 0.6124], ["Si", 0.6697, 0.8391, 0.6158], ["Si", 0.495, 0.9963, 0.6117], ["Si", 0.6707, 0.3303, 0.6113], ["Si", 0.8231, 0.6597, 0.6117], ["Si", 0.8451, 0.1717, 0.6126], ["C", 0.1671, 0.6684, 0.5988], ["C", 0.3326, 0.0043, 0.5992], ["C", 0.1695, 0.1672, 0.5997], ["C", 0.3332, 0.5016, 0.5979], ["C", 0.4985, 0.8311, 0.5999], ["C", 0.5029, 0.3357, 0.6002], ["C", 0.6638, 0.6707, 0.5989], ["C", 0.8395, 0.002, 0.6001], ["C", 0.6697, 0.162, 0.5992], ["C", 0.8319, 0.4988, 0.5977], ["C", 0.9978, 0.8259, 0.5988], ["C", 0.004, 0.3408, 0.599], ["Si", 0.1667, 0.6669, 0.5569], ["Si", 0.3327, 0.0013, 0.5571], ["Si", 0.1677, 0.1664, 0.5572], ["Si", 0.3336, 0.5009, 0.5565], ["Si", 0.4996, 0.8321, 0.5575], ["Si", 0.4999, 0.3334, 0.5574], ["Si", 0.6658, 0.6678, 0.5571], ["Si", 0.834, 0.9999, 0.5575], ["Si", 0.6674, 0.1653, 0.5569], ["Si", 0.8333, 0.5, 0.5563], ["Si", 0.9993, 0.8315, 0.5569], ["Si", 0.0006, 0.335, 0.5567], ["C", 0.1667, 0.5, 0.5431], ["C", 0.3333, 0.8333, 0.5431], ["C", 0.1667, 1.0, 0.5431], ["C", 0.3333, 0.3333, 0.5431], ["C", 0.5, 0.6667, 0.5431], ["C", 0.5, 0.1667, 0.5431], ["C", 0.6667, 0.5, 0.5431], ["C", 0.8333, 0.8333, 0.5431], ["C", 0.6667, 1.0, 0.5431], ["C", 0.8333, 0.3333, 0.5431], ["C", 0.0, 0.6667, 0.5431], ["C", 0.0, 0.1667, 0.5431], ["Si", 0.1667, 0.5, 0.5007], ["Si", 0.3333, 0.8333, 0.5007], ["Si", 0.1667, 1.0, 0.5007], ["Si", 0.3333, 0.3333, 0.5007], ["Si", 0.5, 0.6667, 0.5007], ["Si", 0.5, 0.1667, 0.5007], ["Si", 0.6667, 0.5, 0.5007], ["Si", 0.8333, 0.8333, 0.5007], ["Si", 0.6667, 1.0, 0.5007], ["Si", 0.8333, 0.3333, 0.5007], ["Si", 0.0, 0.6667, 0.5007], ["Si", 0.0, 0.1667, 0.5007], ["C", 0.1667, 0.6667, 0.4866], ["C", 0.3333, 0.0, 0.4866], ["C", 0.1667, 0.1667, 0.4866], ["C", 0.3333, 0.5, 0.4866], ["C", 0.5, 0.8333, 0.4866], ["C", 0.5, 0.3333, 0.4866], ["C", 0.6667, 0.6667, 0.4866], ["C", 0.8333, 0.0, 0.4866], ["C", 0.6667, 0.1667, 0.4866], ["C", 0.8333, 0.5, 0.4866], ["C", 0.0, 0.8333, 0.4866], ["C", 0.0, 0.3333, 0.4866], ["Si", 0.1667, 0.6667, 0.4443], ["Si", 0.3333, 0.0, 0.4443], ["Si", 0.1667, 0.1667, 0.4443], ["Si", 0.3333, 0.5, 0.4443], ["Si", 0.5, 0.8333, 0.4443], ["Si", 0.5, 0.3333, 0.4443], ["Si", 0.6667, 0.6667, 0.4443], ["Si", 0.8333, 0.0, 0.4443], ["Si", 0.6667, 0.1667, 0.4443], ["Si", 0.8333, 0.5, 0.4443], ["Si", 0.0, 0.8333, 0.4443], ["Si", 0.0, 0.3333, 0.4443], ["C", 1.0, 0.5, 0.4304], ["C", 0.1667, 0.8333, 0.4304], ["C", 0.0, 0.0, 0.4304], ["C", 0.1667, 0.3333, 0.4304], ["C", 0.3333, 0.6667, 0.4304], ["C", 0.3333, 0.1667, 0.4304], ["C", 0.5, 0.5, 0.4304], ["C", 0.6667, 0.8333, 0.4304], ["C", 0.5, 1.0, 0.4304], ["C", 0.6667, 0.3333, 0.4304], ["C", 0.8333, 0.6667, 0.4304], ["C", 0.8333, 0.1667, 0.4304], ["Si", 1.0, 0.5, 0.388], ["Si", 0.1667, 0.8333, 0.388], ["Si", 0.0, 0.0, 0.388], ["Si", 0.1667, 0.3333, 0.388], ["Si", 0.3333, 0.6667, 0.388], ["Si", 0.3333, 0.1667, 0.388], ["Si", 0.5, 0.5, 0.388], ["Si", 0.6667, 0.8333, 0.388], ["Si", 0.5, 1.0, 0.388], ["Si", 0.6667, 0.3333, 0.388], ["Si", 0.8333, 0.6667, 0.388], ["Si", 0.8333, 0.1667, 0.388], ["C", 0.1667, 0.6667, 0.3739], ["C", 0.3333, 0.0, 0.3739], ["C", 0.1667, 0.1667, 0.3739], ["C", 0.3333, 0.5, 0.3739], ["C", 0.5, 0.8333, 0.3739], ["C", 0.5, 0.3333, 0.3739], ["C", 0.6667, 0.6667, 0.3739], ["C", 0.8333, 0.0, 0.3739], ["C", 0.6667, 0.1667, 0.3739], ["C", 0.8333, 0.5, 0.3739], ["C", 0.0, 0.8333, 0.3739], ["C", 0.0, 0.3333, 0.3739], ["H", 0.1667, 0.6667, 0.3499], ["H", 0.3333, 0.0, 0.3499], ["H", 0.1667, 0.1667, 0.3499], ["H", 0.3333, 0.5, 0.3499], ["H", 0.5, 0.8333, 0.3499], ["H", 0.5, 0.3333, 0.3499], ["H", 0.6667, 0.6667, 0.3499], ["H", 0.8333, 0.0, 0.3499], ["H", 0.6667, 0.1667, 0.3499], ["H", 0.8333, 0.5, 0.3499], ["H", 0.0, 0.8333, 0.3499], ["H", 0.0, 0.3333, 0.3499], ["Si", 0.0012, 0.5024, 0.0018], ["Si", 0.1671, 0.8358, 0.0012], ["Si", 0.0022, 0.0057, 0.9996], ["Si", 0.1682, 0.3385, 0.9991], ["Si", 0.3284, 0.6699, 0.0006], ["Si", 0.3324, 0.1706, 0.0002], ["Si", 0.5015, 0.4958, 0.0008], ["Si", 0.6627, 0.8289, 0.0], ["Si", 0.499, 0.0002, 0.0017], ["Si", 0.6695, 0.3311, 0.0012], ["Si", 0.8316, 0.6618, 0.9998], ["Si", 0.8256, 0.1565, 0.0015], ["C", 0.1651, 0.6687, 0.0155], ["C", 0.3328, 0.0031, 0.0144], ["C", 0.167, 0.171, 0.014], ["C", 0.3351, 0.503, 0.0134], ["C", 0.4989, 0.8326, 0.0144], ["C", 0.5013, 0.3314, 0.0145], ["C", 0.6662, 0.6646, 0.0139], ["C", 0.8314, 0.9946, 0.0144], ["C", 0.6654, 0.1645, 0.0156], ["C", 0.8337, 0.4996, 0.015], ["C", 0.9981, 0.8343, 0.0131], ["C", 0.997, 0.3304, 0.0132], ["Si", 0.1665, 0.6672, 0.057], ["Si", 0.3333, 0.0009, 0.0565], ["Si", 0.1666, 0.1675, 0.0562], ["Si", 0.3338, 0.5006, 0.056], ["Si", 0.4999, 0.8329, 0.0565], ["Si", 0.5001, 0.3327, 0.0565], ["Si", 0.6667, 0.6664, 0.0563], ["Si", 0.8329, 0.9985, 0.0565], ["Si", 0.6664, 0.1664, 0.057], ["Si", 0.8333, 0.5001, 0.0567], ["Si", 0.9992, 0.8334, 0.0559], ["Si", 0.9994, 0.3323, 0.0561], ["C", 0.1667, 0.5, 0.0703], ["C", 0.3333, 0.8333, 0.0703], ["C", 0.1667, 1.0, 0.0703], ["C", 0.3333, 0.3333, 0.0703], ["C", 0.5, 0.6667, 0.0703], ["C", 0.5, 0.1667, 0.0703], ["C", 0.6667, 0.5, 0.0703], ["C", 0.8333, 0.8333, 0.0703], ["C", 0.6667, 1.0, 0.0703], ["C", 0.8333, 0.3333, 0.0703], ["C", 0.0, 0.6667, 0.0703], ["C", 0.0, 0.1667, 0.0703], ["Si", 0.1667, 0.5, 0.1127], ["Si", 0.3333, 0.8333, 0.1127], ["Si", 0.1667, 1.0, 0.1127], ["Si", 0.3333, 0.3333, 0.1127], ["Si", 0.5, 0.6667, 0.1127], ["Si", 0.5, 0.1667, 0.1127], ["Si", 0.6667, 0.5, 0.1127], ["Si", 0.8333, 0.8333, 0.1127], ["Si", 0.6667, 1.0, 0.1127], ["Si", 0.8333, 0.3333, 0.1127], ["Si", 0.0, 0.6667, 0.1127], ["Si", 0.0, 0.1667, 0.1127], ["C", 0.1667, 0.6667, 0.1268], ["C", 0.3333, 0.0, 0.1268], ["C", 0.1667, 0.1667, 0.1268], ["C", 0.3333, 0.5, 0.1268], ["C", 0.5, 0.8333, 0.1268], ["C", 0.5, 0.3333, 0.1268], ["C", 0.6667, 0.6667, 0.1268], ["C", 0.8333, 0.0, 0.1268], ["C", 0.6667, 0.1667, 0.1268], ["C", 0.8333, 0.5, 0.1268], ["C", 0.0, 0.8333, 0.1268], ["C", 0.0, 0.3333, 0.1268], ["Si", 0.1667, 0.6667, 0.1691], ["Si", 0.3333, 0.0, 0.1691], ["Si", 0.1667, 0.1667, 0.1691], ["Si", 0.3333, 0.5, 0.1691], ["Si", 0.5, 0.8333, 0.1691], ["Si", 0.5, 0.3333, 0.1691], ["Si", 0.6667, 0.6667, 0.1691], ["Si", 0.8333, 0.0, 0.1691], ["Si", 0.6667, 0.1667, 0.1691], ["Si", 0.8333, 0.5, 0.1691], ["Si", 0.0, 0.8333, 0.1691], ["Si", 0.0, 0.3333, 0.1691], ["C", 1.0, 0.5, 0.183], ["C", 0.1667, 0.8333, 0.183], ["C", 0.0, 0.0, 0.183], ["C", 0.1667, 0.3333, 0.183], ["C", 0.3333, 0.6667, 0.183], ["C", 0.3333, 0.1667, 0.183], ["C", 0.5, 0.5, 0.183], ["C", 0.6667, 0.8333, 0.183], ["C", 0.5, 1.0, 0.183], ["C", 0.6667, 0.3333, 0.183], ["C", 0.8333, 0.6667, 0.183], ["C", 0.8333, 0.1667, 0.183], ["Si", 1.0, 0.5, 0.2254], ["Si", 0.1667, 0.8333, 0.2254], ["Si", 0.0, 0.0, 0.2254], ["Si", 0.1667, 0.3333, 0.2254], ["Si", 0.3333, 0.6667, 0.2254], ["Si", 0.3333, 0.1667, 0.2254], ["Si", 0.5, 0.5, 0.2254], ["Si", 0.6667, 0.8333, 0.2254], ["Si", 0.5, 1.0, 0.2254], ["Si", 0.6667, 0.3333, 0.2254], ["Si", 0.8333, 0.6667, 0.2254], ["Si", 0.8333, 0.1667, 0.2254], ["C", 0.1667, 0.6667, 0.2396], ["C", 0.3333, 0.0, 0.2396], ["C", 0.1667, 0.1667, 0.2396], ["C", 0.3333, 0.5, 0.2396], ["C", 0.5, 0.8333, 0.2396], ["C", 0.5, 0.3333, 0.2396], ["C", 0.6667, 0.6667, 0.2396], ["C", 0.8333, 0.0, 0.2396], ["C", 0.6667, 0.1667, 0.2396], ["C", 0.8333, 0.5, 0.2396], ["C", 0.0, 0.8333, 0.2396], ["C", 0.0, 0.3333, 0.2396], ["H", 0.1667, 0.6667, 0.2635], ["H", 0.3333, 0.0, 0.2635], ["H", 0.1667, 0.1667, 0.2635], ["H", 0.3333, 0.5, 0.2635], ["H", 0.5, 0.8333, 0.2635], ["H", 0.5, 0.3333, 0.2635], ["H", 0.6667, 0.6667, 0.2635], ["H", 0.8333, 0.0, 0.2635], ["H", 0.6667, 0.1667, 0.2635], ["H", 0.8333, 0.5, 0.2635], ["H", 0.0, 0.8333, 0.2635], ["H", 0.0, 0.3333, 0.2635], ["O", 0.8942, 0.7114, 0.8439], ["Sm", 0.3305, 0.982, 0.6845], ["N", 0.2864, 0.7543, 0.7868], ["N", 0.1425, 0.6787, 0.8684], ["N", 0.6772, 0.8563, 0.6542], ["O", 0.3174, 0.1354, 0.893], ["Sm", 0.6703, 0.1353, 0.6745], ["Sm", 0.0001, 0.2077, 0.7483], ["N", 0.3478, 0.1905, 0.6561], ["O", 0.0767, 0.8662, 0.9127], ["O", 0.7931, 0.6329, 0.6476], ["O", 0.4468, 0.231, 0.8166], ["N", 0.6096, 0.247, 0.7138], ["O", 0.6539, 0.8186, 0.9627], ["O", 0.0681, 0.4717, 0.7285], ["Ti", 0.3083, 0.4874, 0.8611], ["O", 0.8098, 0.1161, 0.7127], ["Sm", 0.8783, 0.3199, 0.9373], ["O", 0.4123, 0.445, 0.8349], ["Sm", 0.6219, 0.4378, 0.678], ["O", 0.5065, 0.4835, 0.9641], ["Sm", 0.3745, 0.0072, 0.7981], ["O", 0.7777, 0.9266, 0.8971], ["O", 0.0239, 0.9755, 0.6483], ["O", 0.6111, 0.0473, 0.7957], ["O", 0.6704, 0.692, 0.8011], ["Ti", 0.7965, 0.2246, 0.8048], ["Sm", 0.0552, 0.4029, 0.6791], ["N", 0.4359, 0.6935, 0.8558], ["O", 0.8246, 0.648, 0.9629], ["O", 0.8022, 0.1278, 0.9652], ["Sm", 0.8895, 0.4944, 0.863], ["Sm", 0.2847, 0.703, 0.7385], ["O", 0.3272, 0.179, 0.9632], ["O", 0.732, 0.9203, 0.8366], ["Sm", 0.6092, 0.0486, 0.7421], ["O", 0.8951, 0.9586, 0.7631], ["Sm", 0.8918, 0.0062, 0.6804], ["O", 0.4991, 0.0003, 0.9654], ["O", 0.6292, 0.4618, 0.7643], ["O", 0.1323, 0.3676, 0.8462], ["Sm", 0.8961, 0.1288, 0.8631], ["Sm", 0.8655, 0.835, 0.934], ["O", 0.4653, 0.8897, 0.7046], ["Sm", 0.4332, 0.2889, 0.7428], ["Sm", 0.8293, 0.4524, 0.7454], ["O", 0.6213, 0.1742, 0.9111], ["Sm", 0.1372, 0.9186, 0.8656], ["O", 0.7642, 0.2403, 0.8478], ["O", 0.8501, 0.4382, 0.8056], ["O", 0.1129, 0.2154, 0.7008], ["O", 0.358, 0.0422, 0.7485], ["Sm", 0.6355, 0.9781, 0.9297], ["O", 0.7922, 0.5786, 0.7106], ["O", 0.3134, 0.4331, 0.9003], ["Sm", 0.0961, 0.9284, 0.7487], ["O", 0.8133, 0.2469, 0.7634], ["Ti", 0.2905, 0.308, 0.6758], ["O", 0.9931, 0.5234, 0.6498], ["O", 0.1787, 0.3566, 0.9624], ["Sm", 0.4287, 0.5982, 0.9367], ["Ti", 0.3401, 0.7878, 0.8702], ["O", 0.1366, 0.9265, 0.8057], ["O", 0.4798, 0.9928, 0.6479], ["O", 0.3823, 0.8293, 0.9111], ["O", 0.3134, 0.6765, 0.9642], ["O", 0.5397, 0.7687, 0.7509], ["O", 0.1782, 0.8369, 0.6493], ["Sm", 0.062, 0.6771, 0.8059], ["O", 0.6847, 0.3179, 0.6473], ["O", 0.011, 0.5109, 0.9654], ["O", 0.2025, 0.2027, 0.7672], ["O", 0.0081, 0.0232, 0.9628], ["O", 0.6555, 0.4437, 0.868], ["Sm", 0.2173, 0.2356, 0.8168], ["O", 0.8767, 0.1935, 0.6499], ["Sm", 0.3483, 0.0253, 0.9346], ["Sm", 0.1677, 0.2125, 0.9266], ["O", 0.0535, 0.0586, 0.8478], ["O", 0.1795, 0.3456, 0.6477], ["O", 0.3121, 0.6483, 0.6504], ["O", 0.4813, 0.5046, 0.649], ["O", 0.1584, 0.8003, 0.715], ["Sm", 0.4909, 0.7005, 0.68], ["O", 0.9342, 0.7031, 0.7688], ["O", 0.9257, 0.8645, 0.7115], ["O", 0.6424, 0.647, 0.913], ["N", 0.4207, 0.4328, 0.7053], ["Sm", 0.6556, 0.4534, 0.9286], ["O", 0.9416, 0.1861, 0.806], ["O", 0.9808, 0.2293, 0.9078], ["O", 0.1756, 0.8454, 0.9648], ["Sm", 0.7281, 0.711, 0.7468], ["Sm", 0.8975, 0.8954, 0.8101], ["Sm", 0.9771, 0.7324, 0.6785], ["O", 0.6847, 0.3297, 0.9651], ["Sm", 0.5275, 0.7942, 0.8035], ["O", 0.8851, 0.5107, 0.9118], ["Sm", 0.5276, 0.1965, 0.8668], ["Sm", 0.118, 0.6803, 0.9295], ["O", 0.3742, 0.9575, 0.8506], ["Sm", 0.6325, 0.4717, 0.814], ["Sm", 0.6724, 0.722, 0.8661]]}, "definitions": "The barrier for holes is the channel's valence edge less the insulator's, and that for electrons is the insulator's conduction edge less the channel's. By our own rule, the glass's valence edge passes over one filled level for every 20 anions, which in oxides usually puts it 0.2 to 0.7 eV under the highest, and with nitrogen can put it further. Its conduction edge passes over up to as many empty levels that are spread over fewer than ten atoms.", "notes_on_the_results": {"caveats": ["Half or more of this design's stacks partly crystallised, so its mean barriers aren't those of a wholly amorphous insulator."]}, "run_times": ["r²SCAN and HSE06 on the channel's crystal in our DFT code (8 atoms): 8 s on 16 vCPUs (Intel Xeon).", "melt, quench and vibrations of the glass with PET-MAD, 6 runs (99 atoms): 1,243 to 2,421 s each on 4 vCPUs (AMD EPYC, Intel Xeon).", "r²SCAN relaxation of the glass in our DFT code, 6 runs (99 atoms): 247 to 1,039 s each on 16 vCPUs (AMD EPYC, Intel Xeon).", "levels of the glass in our DFT code, once with HSE06 and twice with dielectric-dependent PBE0, 6 runs (99 atoms): 395 to 1,073 s each on 16 vCPUs (Intel Xeon).", "melt and quench of the insulator on the channel with PET-MAD, 10 runs (271 atoms): 730 to 1,606 s each on 16 vCPUs (AMD EPYC, Intel Xeon).", "r²SCAN relaxation of the stack in our DFT code, 10 runs (367 atoms): 254 to 468 s each on 16 vCPUs (AMD EPYC, Intel Xeon)."]}